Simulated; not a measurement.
{"material": "Cu on 3C-SiC(001)", "family": "contacts to silicon carbide", "design": {"semiconductor": "3C-SiC", "face": "(001)", "contact": "Cu"}, "name": "Cu on 3C-SiC(001)", "semiconductor": "3C-SiC", "semiconductor_face": "(001)", "contact": "Cu", "contact_structure": "fcc", "contact_space_group": "Fm-3m", "spin": "none, so any magnetic order is left out", "terminating_element": null, "segregated_element": null, "method": "Periodic cells of alternating semiconductor and contact, each with two interfaces and its own orientation of the contact, which takes the strain. The learned potential PET-MAD chose each cell's endings and arrangement. Our DFT code then relaxed all but the semiconductor's middle in r²SCAN (PAW, 480 eV). A barrier joins r²SCAN's Fermi level to the bulk's HSE06 band edges through the electrostatic potential in that middle, with spin–orbit coupling in the valence edge. It and the interface energy are means of the cell's two interfaces. The interface energy is against the bulk semiconductor and the strained contact, whose strain energy is the learned potential's, at the chemical potentials given, which are in the middle of any range that is left free, and against the pure element for any added atoms. That with no reservoir has each cell at the potentials that favour it least, of those that the two crystals allow. A relaxation has settled once its forces are under 0.12 eV/Å and the next step promises under 0.03 eV, or once they are under 0.35 eV/Å and two steps have gained under 0.03 eV.", "check_against_measurements": {"summary": "This method failed its comparison with measurements on such contacts. Against 8 published barriers of cleanly laid or reacted contacts on bare 6H-SiC, it was 0.39 eV off (root mean square), and 0.18 eV too high on average. Seven more, on oxygen-covered 3C-SiC, were 0.71 eV too low. Over all 15, the difference between two contacts was 0.51 eV off, which is worse than the 0.41 eV of predicting none, and had the right sign in only 12 of 23 pairs that differ by 0.2 eV or more. Most compounds, and interface energies, are unchecked. The calculated gaps are 0.11 to 0.14 eV under the measured ones in Hara's thesis (Kyoto University). So these values are this method's, and aren't known to be a real contact's.", "properties": {}}, "notes": ["every interface is clean and at 0 K; the search lets the outer 3 to 4 Å of each crystal mix, which for a reactive metal can take up most or all of the contact, as that may be only 11 Å thick", "the search is short and can miss the lowest arrangement, and the barriers have no image lowering or band bending", "the k-mesh is shifted to leave out the zone's centre, so states at a band's very edge aren't sampled; a negative barrier means that the Fermi level lies in the band, and its size is rough", "VASP supplied the band edges' small steps from the k-mesh to the true extrema, and the spin–orbit shift"], "electron_barrier_eV": 0.45, "hole_barrier_eV": 1.78, "hse06_band_gap_eV": 2.22, "interface_energy_J_per_m2": 1.52, "interface_energy_with_no_reservoir_J_per_m2": 1.82, "values_are": "means over the cells", "cells_without_a_result": 0, "barrier_standard_error_eV": 0.19, "barrier_standard_error_is": "from the 0.27 eV by which such a contact's cells usually scatter", "chemical_potentials_against_the_elements_eV": {"Si": -0.36, "C": -0.36, "Cu": 0.0}, "cells": [{"contact_face": "(111)", "contact_strains_percent": [3.3, -0.6], "area_angstrom2": 56.9, "formula": "C54Cu70Si60", "electron_barrier_eV": 0.43, "hole_barrier_eV": 1.79, "interface_energy_J_per_m2": 1.52, "k_mesh": [4, 4, 1], "largest_force_eV_per_angstrom": 0.034, "relaxation_settled": true, "thickest_mixed_layer_angstrom": 0.0, "contact_atoms": 70, "contact_atoms_over_3.6_angstrom_from_the_semiconductors": 50, "structure_from_the_learned_potential": {"lattice_angstrom": [[3.079, 6.157, 0.0], [-6.157, 6.157, 0.0], [-0.43, 2.244, 35.906]], "species": ["Cu", "Cu", "Cu", "Cu", "Cu", "Cu", "Cu", "Cu", "Cu", "Cu", "Cu", "Cu", "Cu", "Cu", "Cu", "Cu", "Cu", "Cu", "Cu", "Cu", "Si", "Si", "Si", "Si", "Si", "Si", "C", "C", "C", "C", "C", "C", "Si", "Si", "Si", "Si", "Si", "Si", "C", "C", "C", "C", "C", "C", "Si", "Si", "Si", "Si", "Si", "Si", "C", "C", "C", "C", "C", "C", "Si", "Si", "Si", "Si", "Si", "Si", "C", "C", "C", "C", "C", "C", "Si", "Si", "Si", "Si", "Si", "Si", "C", "C", "C", "C", "C", "C", "Si", "Si", "Si", "Si", "Si", "Si", "C", "C", "C", "C", "C", "C", "Si", "Si", "Si", "Si", "Si", "Si", "C", "C", "C", "C", "C", "C", "Si", "Si", "Si", "Si", "Si", "Si", "C", "C", "C", "C", "C", "C", "Si", "Si", "Si", "Si", "Si", "Si", "C", "C", "C", "C", "C", "C", "Si", "Si", "Si", "Si", "Si", "Si", "Cu", "Cu", "Cu", "Cu", "Cu", "Cu", "Cu", "Cu", "Cu", "Cu", "Cu", "Cu", "Cu", "Cu", "Cu", "Cu", "Cu", "Cu", "Cu", "Cu", "Cu", "Cu", "Cu", "Cu", "Cu", "Cu", "Cu", "Cu", "Cu", "Cu", "Cu", "Cu", "Cu", "Cu", "Cu", "Cu", "Cu", "Cu", "Cu", "Cu", "Cu", "Cu", "Cu", "Cu", "Cu", "Cu", "Cu", "Cu", "Cu", "Cu"], "cartesian_positions_angstrom": [[-2.602, 10.289, -14.469], [0.477, 7.211, -14.469], [1.071, 4.752, -14.425], [-2.008, 7.831, -14.425], [-3.198, 3.54, -14.422], [-0.119, 0.461, -14.422], [-0.732, 2.926, -14.358], [-3.81, 6.004, -14.358], [-4.456, 8.443, -14.351], [-1.377, 5.365, -14.351], [-1.546, 9.246, -12.414], [1.532, 6.168, -12.414], [-3.974, 9.909, -12.395], [-2.185, 2.42, -12.397], [-0.896, 6.831, -12.395], [-5.264, 5.499, -12.397], [-2.814, 4.875, -12.229], [0.265, 1.797, -12.229], [-3.342, 7.443, -12.23], [-0.264, 4.365, -12.23], [1.298, 4.615, -10.384], [-1.78, 7.694, -10.384], [-1.3, 1.551, -10.383], [-4.378, 4.629, -10.383], [-4.614, 7.701, -10.303], [-1.536, 4.623, -10.303], [1.539, 6.161, -9.298], [-1.54, 9.24, -9.298], [-4.61, 6.133, -9.244], [1.531, 3.112, -9.246], [-1.547, 6.191, -9.246], [-1.531, 3.055, -9.245], [-3.081, 12.295, -8.183], [0.002, 6.185, -8.183], [-0.001, 9.216, -8.184], [-3.077, 9.263, -8.184], [-3.078, 6.161, -8.15], [0.0, 3.082, -8.151], [-3.079, 4.606, -7.088], [0.001, 1.528, -7.088], [-3.079, 7.714, -7.088], [0.0, 4.636, -7.088], [-3.08, 10.778, -7.077], [-0.001, 7.7, -7.077], [-1.539, 4.62, -5.992], [-4.617, 7.698, -5.991], [-4.616, 4.618, -5.989], [1.542, 7.696, -5.989], [1.537, 4.622, -5.988], [-1.542, 7.701, -5.988], [-1.537, 3.08, -4.903], [-1.542, 6.159, -4.902], [-1.54, 9.238, -4.9], [-4.616, 6.158, -4.902], [1.537, 3.08, -4.903], [1.539, 6.16, -4.899], [3.079, 6.157, -3.81], [0.0, 3.079, -3.81], [0.0, 6.157, -3.81], [0.0, 9.236, -3.81], [-3.079, 6.157, -3.81], [-3.079, 9.236, -3.81], [0.0, 1.539, -2.721], [0.0, 4.618, -2.721], [0.0, 7.696, -2.721], [-3.079, 4.618, -2.721], [-3.079, 7.696, -2.721], [-3.079, 10.775, -2.721], [-1.539, 10.775, -1.633], [-4.618, 7.696, -1.633], [1.539, 4.618, -1.633], [1.539, 7.696, -1.633], [-1.539, 4.618, -1.633], [-1.539, 7.696, -1.633], [-4.618, 6.157, -0.544], [1.539, 3.079, -0.544], [1.539, 6.157, -0.544], [-1.539, 3.079, -0.544], [-1.539, 6.157, -0.544], [-1.539, 9.236, -0.544], [0.0, 9.236, 0.544], [-3.079, 6.157, 0.544], [-3.079, 9.236, 0.544], [3.079, 6.157, 0.544], [0.0, 3.079, 0.544], [0.0, 6.157, 0.544], [-3.079, 4.618, 1.633], [-3.079, 7.696, 1.633], [-3.079, 10.775, 1.633], [0.0, 1.539, 1.633], [0.0, 4.618, 1.633], [0.0, 7.696, 1.633], [1.539, 7.696, 2.721], [-1.539, 4.618, 2.721], [-1.539, 7.696, 2.721], [-1.539, 10.775, 2.721], [-4.618, 7.696, 2.721], [1.539, 4.618, 2.721], [-1.539, 3.079, 3.81], [-1.539, 6.157, 3.81], [-1.539, 9.236, 3.81], [-4.618, 6.157, 3.81], [1.539, 3.079, 3.81], [1.539, 6.157, 3.81], [3.077, 6.157, 4.898], [0.0, 3.076, 4.9], [0.002, 6.153, 4.898], [-0.001, 9.236, 4.898], [-3.078, 6.155, 4.9], [-3.077, 9.231, 4.897], [0.0, 7.695, 5.985], [-3.079, 10.772, 5.985], [-3.093, 4.616, 5.996], [-3.065, 7.694, 5.996], [0.015, 4.615, 5.996], [-0.014, 1.537, 5.996], [-1.538, 4.614, 7.058], [-4.617, 7.692, 7.059], [1.516, 7.692, 7.091], [-1.563, 10.77, 7.091], [-1.515, 7.693, 7.091], [1.563, 4.615, 7.091], [-4.588, 9.224, 8.153], [-1.568, 3.083, 8.152], [-1.509, 6.145, 8.153], [-4.647, 6.161, 8.152], [-1.54, 9.232, 8.203], [1.538, 6.154, 8.204], [0.001, 3.07, 9.208], [-3.078, 6.148, 9.208], [-3.072, 3.322, 9.287], [0.007, 0.243, 9.287], [-3.085, 8.984, 9.287], [-0.006, 5.905, 9.287], [-0.262, 4.341, 11.134], [-3.341, 7.42, 11.134], [-2.829, 4.873, 11.138], [0.249, 1.795, 11.138], [-3.955, 9.869, 11.297], [-0.876, 6.79, 11.297], [-2.208, 2.422, 11.299], [-5.287, 5.501, 11.299], [-1.538, 9.22, 11.317], [1.541, 6.141, 11.317], [0.734, 3.228, 13.256], [-2.345, 6.307, 13.256], [-1.705, 3.874, 13.261], [-4.783, 6.952, 13.262], [-1.091, 1.408, 13.325], [-4.169, 4.487, 13.325], [-2.957, 8.756, 13.328], [0.121, 5.677, 13.328], [-3.577, 11.24, 13.37], [-0.498, 8.162, 13.37], [1.177, 4.629, 15.368], [0.576, 7.1, 15.365], [-1.902, 7.708, 15.368], [-0.662, 2.808, 15.351], [-3.112, 3.421, 15.359], [-2.502, 10.178, 15.365], [-1.288, 5.26, 15.35], [-3.74, 5.886, 15.351], [-0.033, 0.342, 15.359], [-4.366, 8.338, 15.35], [1.63, 6.043, 17.402], [-2.066, 2.355, 17.404], [-1.448, 9.121, 17.402], [-0.219, 4.198, 17.408], [-2.683, 4.82, 17.405], [-5.145, 5.434, 17.404], [-0.832, 6.654, 17.406], [-3.298, 7.277, 17.408], [0.396, 1.742, 17.405], [-3.911, 9.732, 17.406], [-1.015, 1.297, 19.443], [-1.616, 3.767, 19.451], [-4.093, 4.376, 19.443], [0.227, 5.589, 19.461], [-2.228, 6.217, 19.461], [-4.695, 6.845, 19.451], [-0.404, 8.053, 19.441], [-2.851, 8.668, 19.461], [0.851, 3.138, 19.461], [-3.482, 11.132, 19.441]]}, "structure_relaxed_in_r2scan": {"lattice_angstrom": [[3.079, 6.157, 0.0], [-6.157, 6.157, 0.0], [-0.387, 2.163, 35.836]], "species": ["Cu", "Cu", "Cu", "Cu", "Cu", "Cu", "Cu", "Cu", "Cu", "Cu", "Cu", "Cu", "Cu", "Cu", "Cu", "Cu", "Cu", "Cu", "Cu", "Cu", "Si", "Si", "Si", "Si", "Si", "Si", "C", "C", "C", "C", "C", "C", "Si", "Si", "Si", "Si", "Si", "Si", "C", "C", "C", "C", "C", "C", "Si", "Si", "Si", "Si", "Si", "Si", "C", "C", "C", "C", "C", "C", "Si", "Si", "Si", "Si", "Si", "Si", "C", "C", "C", "C", "C", "C", "Si", "Si", "Si", "Si", "Si", "Si", "C", "C", "C", "C", "C", "C", "Si", "Si", "Si", "Si", "Si", "Si", "C", "C", "C", "C", "C", "C", "Si", "Si", "Si", "Si", "Si", "Si", "C", "C", "C", "C", "C", "C", "Si", "Si", "Si", "Si", "Si", "Si", "C", "C", "C", "C", "C", "C", "Si", "Si", "Si", "Si", "Si", "Si", "C", "C", "C", "C", "C", "C", "Si", "Si", "Si", "Si", "Si", "Si", "Cu", "Cu", "Cu", "Cu", "Cu", "Cu", "Cu", "Cu", "Cu", "Cu", "Cu", "Cu", "Cu", "Cu", "Cu", "Cu", "Cu", "Cu", "Cu", "Cu", "Cu", "Cu", "Cu", "Cu", "Cu", "Cu", "Cu", "Cu", "Cu", "Cu", "Cu", "Cu", "Cu", "Cu", "Cu", "Cu", "Cu", "Cu", "Cu", "Cu", "Cu", "Cu", "Cu", "Cu", "Cu", "Cu", "Cu", "Cu", "Cu", "Cu"], "cartesian_positions_angstrom": [[-2.602, 10.299, -14.437], [0.477, 7.22, -14.437], [1.069, 4.779, -14.396], [-2.009, 7.857, -14.396], [-3.198, 3.538, -14.39], [-0.119, 0.46, -14.39], [-0.719, 2.937, -14.327], [-3.798, 6.015, -14.327], [-4.452, 8.466, -14.316], [-1.374, 5.387, -14.316], [-1.553, 9.254, -12.381], [1.526, 6.176, -12.381], [-3.985, 9.932, -12.376], [-2.176, 2.416, -12.379], [-0.907, 6.854, -12.376], [-5.254, 5.494, -12.379], [-2.804, 4.882, -12.22], [0.274, 1.804, -12.22], [-3.346, 7.445, -12.223], [-0.267, 4.366, -12.223], [1.281, 4.607, -10.379], [-1.797, 7.686, -10.379], [-1.292, 1.542, -10.384], [-4.37, 4.62, -10.384], [-4.608, 7.696, -10.301], [-1.53, 4.618, -10.301], [1.54, 6.154, -9.295], [-1.539, 9.233, -9.295], [-4.613, 6.127, -9.246], [1.533, 3.104, -9.24], [-1.545, 6.183, -9.24], [-1.533, 3.049, -9.246], [-3.08, 12.283, -8.183], [0.001, 6.185, -8.181], [-0.0, 9.205, -8.183], [-3.078, 9.264, -8.181], [-3.079, 6.155, -8.152], [-0.0, 3.076, -8.151], [-3.078, 4.602, -7.088], [-0.0, 1.522, -7.087], [-3.078, 7.709, -7.088], [-0.0, 4.631, -7.088], [-3.078, 10.774, -7.069], [-0.0, 7.696, -7.069], [-1.539, 4.617, -5.995], [-4.618, 7.696, -5.995], [-4.615, 4.615, -5.99], [1.542, 7.694, -5.99], [1.536, 4.619, -5.99], [-1.542, 7.698, -5.989], [-1.536, 3.078, -4.901], [-1.542, 6.156, -4.901], [-1.539, 9.236, -4.898], [-4.615, 6.157, -4.901], [1.536, 3.077, -4.901], [1.539, 6.157, -4.898], [3.079, 6.157, -3.81], [0.0, 3.079, -3.81], [0.0, 6.157, -3.81], [0.0, 9.236, -3.81], [-3.079, 6.157, -3.81], [-3.079, 9.236, -3.81], [0.0, 1.539, -2.721], [0.0, 4.618, -2.721], [0.0, 7.696, -2.721], [-3.079, 4.618, -2.721], [-3.079, 7.696, -2.721], [-3.079, 10.775, -2.721], [-1.539, 10.775, -1.633], [-4.618, 7.696, -1.633], [1.539, 4.618, -1.633], [1.539, 7.696, -1.633], [-1.539, 4.618, -1.633], [-1.539, 7.696, -1.633], [-4.618, 6.157, -0.544], [1.539, 3.079, -0.544], [1.539, 6.157, -0.544], [-1.539, 3.079, -0.544], [-1.539, 6.157, -0.544], [-1.539, 9.236, -0.544], [0.0, 9.236, 0.544], [-3.079, 6.157, 0.544], [-3.079, 9.236, 0.544], [3.079, 6.157, 0.544], [0.0, 3.079, 0.544], [0.0, 6.157, 0.544], [-3.079, 4.618, 1.633], [-3.079, 7.696, 1.633], [-3.079, 10.775, 1.633], [0.0, 1.539, 1.633], [0.0, 4.618, 1.633], [0.0, 7.696, 1.633], [1.539, 7.696, 2.721], [-1.539, 4.618, 2.721], [-1.539, 7.696, 2.721], [-1.539, 10.775, 2.721], [-4.618, 7.696, 2.721], [1.539, 4.618, 2.721], [-1.539, 3.079, 3.81], [-1.539, 6.157, 3.81], [-1.539, 9.236, 3.81], [-4.618, 6.157, 3.81], [1.539, 3.079, 3.81], [1.539, 6.157, 3.81], [3.077, 6.162, 4.9], [-0.0, 3.081, 4.904], [0.002, 6.157, 4.9], [-0.002, 9.24, 4.9], [-3.079, 6.159, 4.904], [-3.077, 9.236, 4.9], [-0.0, 7.699, 5.982], [-3.078, 10.778, 5.981], [-3.093, 4.62, 5.998], [-3.064, 7.7, 5.998], [0.014, 4.621, 5.998], [-0.014, 1.542, 5.998], [-1.54, 4.623, 7.062], [-4.618, 7.701, 7.062], [1.51, 7.7, 7.093], [-1.568, 10.779, 7.093], [-1.511, 7.702, 7.093], [1.568, 4.624, 7.092], [-4.591, 9.236, 8.154], [-1.567, 3.09, 8.154], [-1.512, 6.157, 8.155], [-4.645, 6.168, 8.154], [-1.539, 9.241, 8.209], [1.54, 6.162, 8.209], [-0.001, 3.085, 9.215], [-3.079, 6.164, 9.215], [-3.072, 3.328, 9.295], [0.007, 0.249, 9.295], [-3.086, 9.0, 9.293], [-0.007, 5.922, 9.293], [-0.257, 4.361, 11.136], [-3.336, 7.439, 11.136], [-2.83, 4.897, 11.132], [0.248, 1.819, 11.133], [-3.939, 9.875, 11.299], [-0.861, 6.797, 11.299], [-2.212, 2.442, 11.294], [-5.291, 5.521, 11.294], [-1.53, 9.234, 11.316], [1.549, 6.155, 11.316], [0.726, 3.226, 13.231], [-2.353, 6.305, 13.231], [-1.724, 3.879, 13.24], [-4.803, 6.958, 13.24], [-1.122, 1.418, 13.321], [-4.201, 4.496, 13.321], [-2.967, 8.758, 13.322], [0.111, 5.68, 13.322], [-3.6, 11.253, 13.369], [-0.521, 8.175, 13.369], [1.16, 4.611, 15.344], [0.567, 7.092, 15.35], [-1.919, 7.689, 15.344], [-0.674, 2.8, 15.334], [-3.117, 3.418, 15.347], [-2.512, 10.17, 15.35], [-1.306, 5.246, 15.33], [-3.753, 5.878, 15.334], [-0.038, 0.339, 15.347], [-4.385, 8.325, 15.33], [1.64, 6.018, 17.366], [-2.055, 2.335, 17.389], [-1.439, 9.096, 17.366], [-0.215, 4.184, 17.386], [-2.675, 4.806, 17.394], [-5.134, 5.414, 17.389], [-0.832, 6.634, 17.374], [-3.294, 7.263, 17.386], [0.404, 1.727, 17.394], [-3.91, 9.713, 17.374], [-1.003, 1.255, 19.412], [-1.593, 3.734, 19.426], [-4.081, 4.334, 19.412], [0.249, 5.562, 19.421], [-2.203, 6.19, 19.438], [-4.672, 6.813, 19.426], [-0.392, 8.015, 19.404], [-2.829, 8.64, 19.421], [0.876, 3.112, 19.438], [-3.471, 11.094, 19.404]]}}, {"contact_face": "(111)", "contact_strains_percent": [4.2, -4.2], "area_angstrom2": 66.3, "formula": "C63Cu84Si70", "electron_barrier_eV": 0.46, "hole_barrier_eV": 1.76, "interface_energy_J_per_m2": 1.51, "k_mesh": [4, 4, 1], "largest_force_eV_per_angstrom": 0.104, "relaxation_settled": true, "thickest_mixed_layer_angstrom": 0.0, "contact_atoms": 84, "contact_atoms_over_3.6_angstrom_from_the_semiconductors": 60, "structure_from_the_learned_potential": {"lattice_angstrom": [[3.079, 6.157, 0.0], [-9.236, 3.079, 0.0], [-2.153, 0.8, 36.023]], "species": ["Cu", "Cu", "Cu", "Cu", "Cu", "Cu", "Cu", "Cu", "Cu", "Cu", "Cu", "Cu", "Cu", "Cu", "Cu", "Cu", "Cu", "Cu", "Cu", "Cu", "Cu", "Cu", "Cu", "Cu", "Si", "Si", "Si", "Si", "Si", "Si", "Si", "C", "C", "C", "C", "C", "C", "C", "Si", "Si", "Si", "Si", "Si", "Si", "Si", "C", "C", "C", "C", "C", "C", "C", "Si", "Si", "Si", "Si", "Si", "Si", "Si", "C", "C", "C", "C", "C", "C", "C", "Si", "Si", "Si", "Si", "Si", "Si", "Si", "C", "C", "C", "C", "C", "C", "C", "Si", "Si", "Si", "Si", "Si", "Si", "Si", "C", "C", "C", "C", "C", "C", "C", "Si", "Si", "Si", "Si", "Si", "Si", "Si", "C", "C", "C", "C", "C", "C", "C", "Si", "Si", "Si", "Si", "Si", "Si", "Si", "C", "C", "C", "C", "C", "C", "C", "Si", "Si", "Si", "Si", "Si", "Si", "Si", "C", "C", "C", "C", "C", "C", "C", "Si", "Si", "Si", "Si", "Si", "Si", "Si", "C", "C", "C", "C", "C", "C", "C", "Si", "Si", "Si", "Si", "Si", "Si", "Si", "Cu", "Cu", "Cu", "Cu", "Cu", "Cu", "Cu", "Cu", "Cu", "Cu", "Cu", "Cu", "Cu", "Cu", "Cu", "Cu", "Cu", "Cu", "Cu", "Cu", "Cu", "Cu", "Cu", "Cu", "Cu", "Cu", "Cu", "Cu", "Cu", "Cu", "Cu", "Cu", "Cu", "Cu", "Cu", "Cu", "Cu", "Cu", "Cu", "Cu", "Cu", "Cu", "Cu", "Cu", "Cu", "Cu", "Cu", "Cu", "Cu", "Cu", "Cu", "Cu", "Cu", "Cu", "Cu", "Cu", "Cu", "Cu", "Cu", "Cu"], "cartesian_positions_angstrom": [[-6.523, 2.207, -14.478], [-0.613, 5.054, -14.487], [-7.026, 4.784, -14.478], [1.702, 4.294, -14.473], [-4.2, 1.446, -14.463], [-0.111, 2.479, -14.45], [-2.945, 5.802, -14.435], [-4.728, 4.012, -14.407], [-8.847, 2.997, -14.411], [-2.429, 3.235, -14.391], [-1.9, 0.696, -14.383], [-5.258, 6.557, -14.37], [1.371, 2.918, -12.461], [-7.371, 3.374, -12.443], [-1.484, 6.203, -12.424], [-5.083, 2.581, -12.407], [-0.948, 3.702, -12.396], [0.821, 5.409, -12.379], [-3.78, 7.028, -12.348], [-3.266, 4.446, -12.292], [-6.103, 7.769, -12.293], [-2.789, 1.806, -12.266], [-5.636, 5.096, -12.262], [-0.383, 1.191, -12.217], [-7.806, 4.622, -10.423], [-4.351, 1.546, -10.38], [-1.812, 4.624, -10.363], [1.789, 4.622, -10.351], [-4.853, 7.7, -10.336], [-4.426, 4.622, -10.308], [-1.636, 1.542, -10.292], [-7.703, 6.147, -9.289], [-1.534, 6.168, -9.286], [-7.702, 3.1, -9.284], [-4.611, 3.067, -9.262], [-1.543, 3.103, -9.244], [-4.618, 6.17, -9.242], [1.538, 6.141, -9.235], [-6.158, 3.08, -8.197], [-0.0, 3.094, -8.183], [-6.164, 6.145, -8.174], [-3.072, 6.184, -8.176], [-0.004, 6.141, -8.173], [0.002, 0.011, -8.162], [-3.078, 3.083, -8.149], [-6.16, 4.61, -7.09], [-6.159, 7.694, -7.087], [0.001, 1.553, -7.086], [-3.08, 7.712, -7.086], [-3.077, 4.636, -7.083], [-3.081, 1.531, -7.081], [-0.0, 4.616, -7.077], [-4.618, 7.698, -5.992], [-7.696, 4.619, -5.991], [-4.619, 4.622, -5.993], [-1.539, 1.54, -5.99], [-4.62, 1.544, -5.989], [-1.54, 4.62, -5.986], [1.54, 4.619, -5.988], [-1.541, 3.08, -4.901], [-1.54, 6.161, -4.9], [-7.695, 6.157, -4.901], [1.54, 6.159, -4.901], [-4.617, 3.083, -4.902], [-4.619, 6.159, -4.902], [-7.698, 3.08, -4.902], [0.0, 0.0, -3.81], [0.0, 3.079, -3.81], [-6.157, 3.079, -3.81], [-6.157, 6.157, -3.81], [0.0, 6.157, -3.81], [-3.079, 3.079, -3.81], [-3.079, 6.157, -3.81], [0.0, 1.539, -2.721], [0.0, 4.618, -2.721], [-6.157, 4.618, -2.721], [-6.157, 7.696, -2.721], [-3.079, 1.539, -2.721], [-3.079, 4.618, -2.721], [-3.079, 7.696, -2.721], [-4.618, 7.696, -1.633], [-7.696, 4.618, -1.633], [-4.618, 1.539, -1.633], [-4.618, 4.618, -1.633], [1.539, 4.618, -1.633], [-1.539, 1.539, -1.633], [-1.539, 4.618, -1.633], [-7.696, 3.079, -0.544], [-7.696, 6.157, -0.544], [-4.618, 3.079, -0.544], [-4.618, 6.157, -0.544], [1.539, 6.157, -0.544], [-1.539, 3.079, -0.544], [-1.539, 6.157, -0.544], [-3.079, 6.157, 0.544], [-6.157, 3.079, 0.544], [0.0, 6.157, 0.544], [-3.079, 3.079, 0.544], [-6.157, 6.157, 0.544], [0.0, 0.0, 0.544], [0.0, 3.079, 0.544], [-3.079, 7.696, 1.633], [-6.157, 4.618, 1.633], [-3.079, 1.539, 1.633], [-3.079, 4.618, 1.633], [-6.157, 7.696, 1.633], [0.0, 1.539, 1.633], [0.0, 4.618, 1.633], [-1.539, 4.618, 2.721], [-4.618, 1.539, 2.721], [1.539, 4.618, 2.721], [-1.539, 1.539, 2.721], [-4.618, 4.618, 2.721], [-4.618, 7.696, 2.721], [-7.696, 4.618, 2.721], [-1.539, 6.157, 3.81], [-4.618, 3.079, 3.81], [1.539, 6.157, 3.81], [-1.539, 3.079, 3.81], [-4.618, 6.157, 3.81], [-7.696, 3.079, 3.81], [1.539, 3.079, 3.81], [0.001, 3.077, 4.896], [0.001, 6.162, 4.902], [-6.157, 6.155, 4.903], [0.002, -0.003, 4.898], [-3.078, 3.07, 4.902], [-3.079, 6.154, 4.895], [-6.159, 3.077, 4.899], [0.001, 4.62, 5.983], [-3.078, 4.611, 5.983], [-3.077, 7.694, 5.988], [-0.002, 1.537, 5.987], [-6.173, 4.613, 6.0], [-6.143, 7.696, 5.999], [-3.077, 1.537, 6.016], [-4.619, 4.605, 7.063], [1.541, 4.622, 7.066], [-1.539, 4.613, 7.069], [-1.559, 7.686, 7.093], [-1.517, 1.542, 7.096], [-4.594, 7.693, 7.094], [-7.721, 4.616, 7.094], [-4.596, 6.14, 8.154], [1.515, 3.088, 8.158], [-4.638, 3.07, 8.163], [1.56, 6.157, 8.167], [-1.561, 6.141, 8.175], [-1.517, 3.087, 8.178], [-7.697, 3.076, 8.204], [-6.157, 6.142, 9.224], [-3.079, 3.052, 9.245], [0.002, 6.157, 9.248], [-3.093, 5.901, 9.282], [-6.163, 9.005, 9.292], [0.013, 3.334, 9.293], [-6.15, 3.308, 9.289], [-3.078, 1.531, 11.069], [-6.388, 7.461, 11.133], [-5.924, 4.84, 11.138], [-3.519, 4.241, 11.163], [0.44, 4.992, 11.19], [-5.403, 2.308, 11.278], [-0.765, 0.76, 11.296], [-4.072, 6.731, 11.303], [0.981, 2.504, 11.314], [-7.704, 3.082, 11.32], [-1.782, 5.976, 11.346], [-1.316, 3.263, 11.367], [-3.91, 2.74, 13.241], [-6.756, 6.047, 13.275], [1.947, 5.489, 13.296], [-0.323, 6.321, 13.294], [-4.454, 5.277, 13.293], [-6.235, 3.508, 13.334], [-4.976, 7.834, 13.357], [-1.64, 1.902, 13.366], [-2.135, 4.527, 13.357], [0.164, 3.728, 13.378], [-8.557, 4.23, 13.396], [-2.641, 7.107, 13.389], [-3.52, 8.254, 15.407], [-5.314, 6.434, 15.39], [-7.104, 4.656, 15.402], [-5.838, 8.992, 15.416], [1.617, 4.122, 15.4], [-0.19, 2.329, 15.423], [1.101, 6.68, 15.401], [-0.694, 4.92, 15.4], [-2.49, 3.116, 15.389], [-1.19, 7.495, 15.376], [-3.008, 5.682, 15.4], [-4.79, 3.882, 15.375], [-7.463, 3.25, 17.463], [-6.182, 7.599, 17.471], [1.261, 2.732, 17.468], [-0.539, 0.928, 17.476], [0.748, 5.301, 17.467], [-1.047, 3.511, 17.458], [-2.84, 1.719, 17.453], [-1.557, 6.087, 17.448], [-3.355, 4.279, 17.455], [-5.148, 2.491, 17.453], [-3.87, 6.842, 17.458], [-5.664, 5.045, 17.461], [-8.323, 4.412, 19.516], [2.182, 5.684, 19.545], [0.399, 3.907, 19.516], [-1.4, 2.106, 19.52], [-0.116, 6.491, 19.524], [-1.907, 4.68, 19.504], [-3.71, 2.882, 19.534], [-2.418, 7.25, 19.506], [-4.224, 5.435, 19.526], [-6.016, 3.654, 19.527], [-4.733, 7.999, 19.515], [-6.536, 6.208, 19.544]]}, "structure_relaxed_in_r2scan": {"lattice_angstrom": [[3.079, 6.157, 0.0], [-9.236, 3.079, 0.0], [-2.08, 0.866, 36.014]], "species": ["Cu", "Cu", "Cu", "Cu", "Cu", "Cu", "Cu", "Cu", "Cu", "Cu", "Cu", "Cu", "Cu", "Cu", "Cu", "Cu", "Cu", "Cu", "Cu", "Cu", "Cu", "Cu", "Cu", "Cu", "Si", "Si", "Si", "Si", "Si", "Si", "Si", "C", "C", "C", "C", "C", "C", "C", "Si", "Si", "Si", "Si", "Si", "Si", "Si", "C", "C", "C", "C", "C", "C", "C", "Si", "Si", "Si", "Si", "Si", "Si", "Si", "C", "C", "C", "C", "C", "C", "C", "Si", "Si", "Si", "Si", "Si", "Si", "Si", "C", "C", "C", "C", "C", "C", "C", "Si", "Si", "Si", "Si", "Si", "Si", "Si", "C", "C", "C", "C", "C", "C", "C", "Si", "Si", "Si", "Si", "Si", "Si", "Si", "C", "C", "C", "C", "C", "C", "C", "Si", "Si", "Si", "Si", "Si", "Si", "Si", "C", "C", "C", "C", "C", "C", "C", "Si", "Si", "Si", "Si", "Si", "Si", "Si", "C", "C", "C", "C", "C", "C", "C", "Si", "Si", "Si", "Si", "Si", "Si", "Si", "C", "C", "C", "C", "C", "C", "C", "Si", "Si", "Si", "Si", "Si", "Si", "Si", "Cu", "Cu", "Cu", "Cu", "Cu", "Cu", "Cu", "Cu", "Cu", "Cu", "Cu", "Cu", "Cu", "Cu", "Cu", "Cu", "Cu", "Cu", "Cu", "Cu", "Cu", "Cu", "Cu", "Cu", "Cu", "Cu", "Cu", "Cu", "Cu", "Cu", "Cu", "Cu", "Cu", "Cu", "Cu", "Cu", "Cu", "Cu", "Cu", "Cu", "Cu", "Cu", "Cu", "Cu", "Cu", "Cu", "Cu", "Cu", "Cu", "Cu", "Cu", "Cu", "Cu", "Cu", "Cu", "Cu", "Cu", "Cu", "Cu", "Cu"], "cartesian_positions_angstrom": [[-6.532, 2.203, -14.464], [-0.622, 5.041, -14.467], [-7.036, 4.766, -14.448], [1.695, 4.264, -14.456], [-4.202, 1.422, -14.443], [-0.122, 2.48, -14.434], [-2.957, 5.8, -14.42], [-4.733, 3.988, -14.397], [-8.857, 2.987, -14.404], [-2.442, 3.219, -14.373], [-1.903, 0.67, -14.364], [-5.262, 6.539, -14.364], [1.366, 2.911, -12.429], [-7.384, 3.374, -12.416], [-1.498, 6.202, -12.402], [-5.087, 2.562, -12.4], [-0.969, 3.705, -12.383], [0.813, 5.383, -12.359], [-3.797, 7.035, -12.335], [-3.276, 4.439, -12.29], [-6.112, 7.761, -12.3], [-2.795, 1.793, -12.245], [-5.638, 5.08, -12.257], [-0.393, 1.179, -12.232], [-7.825, 4.62, -10.41], [-4.369, 1.546, -10.38], [-1.813, 4.625, -10.357], [1.796, 4.629, -10.343], [-4.854, 7.696, -10.329], [-4.439, 4.632, -10.306], [-1.595, 1.543, -10.291], [-7.702, 6.147, -9.285], [-1.53, 6.169, -9.28], [-7.697, 3.099, -9.277], [-4.605, 3.067, -9.258], [-1.54, 3.103, -9.239], [-4.615, 6.17, -9.23], [1.545, 6.149, -9.227], [-6.154, 3.078, -8.195], [0.002, 3.099, -8.18], [-6.162, 6.14, -8.17], [-3.07, 6.19, -8.172], [0.001, 6.137, -8.172], [0.005, 0.014, -8.155], [-3.076, 3.082, -8.147], [-6.157, 4.609, -7.085], [-6.157, 7.693, -7.085], [0.003, 1.555, -7.081], [-3.077, 7.713, -7.08], [-3.075, 4.635, -7.082], [-3.078, 1.531, -7.08], [0.002, 4.617, -7.071], [-4.618, 7.697, -5.993], [-7.694, 4.619, -5.992], [-4.618, 4.623, -5.994], [-1.538, 1.541, -5.991], [-4.617, 1.544, -5.99], [-1.539, 4.62, -5.988], [1.542, 4.62, -5.989], [-1.541, 3.08, -4.899], [-1.54, 6.16, -4.899], [-7.694, 6.158, -4.9], [1.542, 6.159, -4.899], [-4.615, 3.083, -4.9], [-4.618, 6.159, -4.9], [-7.698, 3.079, -4.901], [0.0, 0.0, -3.81], [0.0, 3.079, -3.81], [-6.157, 3.079, -3.81], [-6.157, 6.157, -3.81], [0.0, 6.157, -3.81], [-3.079, 3.079, -3.81], [-3.079, 6.157, -3.81], [0.0, 1.539, -2.721], [0.0, 4.618, -2.721], [-6.157, 4.618, -2.721], [-6.157, 7.696, -2.721], [-3.079, 1.539, -2.721], [-3.079, 4.618, -2.721], [-3.079, 7.696, -2.721], [-4.618, 7.696, -1.633], [-7.696, 4.618, -1.633], [-4.618, 1.539, -1.633], [-4.618, 4.618, -1.633], [1.539, 4.618, -1.633], [-1.539, 1.539, -1.633], [-1.539, 4.618, -1.633], [-7.696, 3.079, -0.544], [-7.696, 6.157, -0.544], [-4.618, 3.079, -0.544], [-4.618, 6.157, -0.544], [1.539, 6.157, -0.544], [-1.539, 3.079, -0.544], [-1.539, 6.157, -0.544], [-3.079, 6.157, 0.544], [-6.157, 3.079, 0.544], [0.0, 6.157, 0.544], [-3.079, 3.079, 0.544], [-6.157, 6.157, 0.544], [0.0, 0.0, 0.544], [0.0, 3.079, 0.544], [-3.079, 7.696, 1.633], [-6.157, 4.618, 1.633], [-3.079, 1.539, 1.633], [-3.079, 4.618, 1.633], [-6.157, 7.696, 1.633], [0.0, 1.539, 1.633], [0.0, 4.618, 1.633], [-1.539, 4.618, 2.721], [-4.618, 1.539, 2.721], [1.539, 4.618, 2.721], [-1.539, 1.539, 2.721], [-4.618, 4.618, 2.721], [-4.618, 7.696, 2.721], [-7.696, 4.618, 2.721], [-1.539, 6.157, 3.81], [-4.618, 3.079, 3.81], [1.539, 6.157, 3.81], [-1.539, 3.079, 3.81], [-4.618, 6.157, 3.81], [-7.696, 3.079, 3.81], [1.539, 3.079, 3.81], [-0.001, 3.078, 4.895], [-0.001, 6.16, 4.903], [-6.158, 6.155, 4.903], [0.001, -0.004, 4.898], [-3.079, 3.07, 4.902], [-3.08, 6.154, 4.895], [-6.16, 3.078, 4.898], [-0.005, 4.618, 5.982], [-3.078, 4.611, 5.981], [-3.082, 7.693, 5.978], [-0.005, 1.536, 5.979], [-6.172, 4.613, 5.997], [-6.149, 7.695, 5.997], [-3.082, 1.536, 6.013], [-4.619, 4.606, 7.06], [1.534, 4.619, 7.063], [-1.543, 4.613, 7.072], [-1.568, 7.687, 7.087], [-1.519, 1.538, 7.089], [-4.597, 7.693, 7.087], [-7.727, 4.612, 7.086], [-4.603, 6.142, 8.146], [1.512, 3.082, 8.15], [-4.638, 3.072, 8.156], [1.549, 6.15, 8.16], [-1.569, 6.139, 8.177], [-1.52, 3.086, 8.177], [-7.705, 3.073, 8.198], [-6.162, 6.138, 9.218], [-3.086, 2.97, 9.24], [-0.006, 6.249, 9.244], [-3.105, 5.971, 9.289], [-6.171, 9.018, 9.29], [0.01, 3.25, 9.293], [-6.158, 3.293, 9.279], [-3.089, 1.524, 11.107], [-6.392, 7.448, 11.124], [-5.941, 4.826, 11.129], [-3.522, 4.224, 11.121], [0.419, 4.985, 11.143], [-5.437, 2.298, 11.268], [-0.757, 0.752, 11.285], [-4.076, 6.707, 11.311], [0.964, 2.504, 11.317], [-7.715, 3.069, 11.328], [-1.79, 5.957, 11.333], [-1.326, 3.263, 11.354], [-3.916, 2.744, 13.213], [-6.758, 6.047, 13.247], [1.948, 5.489, 13.269], [-0.32, 6.317, 13.269], [-4.458, 5.267, 13.278], [-6.241, 3.504, 13.327], [-4.968, 7.824, 13.355], [-1.637, 1.902, 13.353], [-2.132, 4.521, 13.348], [0.163, 3.73, 13.364], [-8.553, 4.228, 13.397], [-2.631, 7.097, 13.385], [-3.513, 8.258, 15.4], [-5.314, 6.44, 15.39], [-7.094, 4.665, 15.387], [-5.837, 8.999, 15.416], [1.627, 4.132, 15.381], [-0.187, 2.342, 15.416], [1.107, 6.691, 15.395], [-0.685, 4.931, 15.382], [-2.489, 3.127, 15.389], [-1.174, 7.502, 15.359], [-3.008, 5.686, 15.397], [-4.784, 3.888, 15.369], [-7.448, 3.266, 17.457], [-6.162, 7.613, 17.482], [1.277, 2.749, 17.449], [-0.522, 0.946, 17.484], [0.767, 5.315, 17.452], [-1.032, 3.531, 17.457], [-2.818, 1.736, 17.458], [-1.541, 6.104, 17.433], [-3.338, 4.294, 17.472], [-5.128, 2.502, 17.437], [-3.855, 6.855, 17.464], [-5.646, 5.056, 17.458], [-8.291, 4.448, 19.522], [2.214, 5.712, 19.55], [0.433, 3.933, 19.514], [-1.368, 2.141, 19.534], [-0.084, 6.51, 19.513], [-1.875, 4.712, 19.513], [-3.678, 2.905, 19.543], [-2.385, 7.28, 19.507], [-4.195, 5.463, 19.541], [-5.984, 3.673, 19.521], [-4.701, 8.031, 19.527], [-6.503, 6.23, 19.539]]}}], "notes_on_the_results": {"notes": ["the search could add or remove atoms at the chemical potentials given, as if from a reservoir, and the interface energy includes what that gained; had the two crystals been their only source, with pure elements left over, the same cells would give 1.82 J/m², or less if those elements reacted in turn"]}, "run_times": ["structure search with the learned potential PET-MAD, 4 runs (151 to 217 atoms): 628 to 1,269 s each on 16 vCPUs (AMD EPYC, Intel Xeon).", "r²SCAN relaxation in our DFT code, 2 runs (184 to 217 atoms): 142 to 219 s each on 16 vCPUs (AMD EPYC).", "r²SCAN single point in our DFT code (184 atoms): 959 s on 16 vCPUs (AMD EPYC).", "r²SCAN single point in our DFT code (217 atoms): 547 s on 16 vCPUs (AMD EPYC)."]}